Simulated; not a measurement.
{"formula": "Ca4PdPt", "space_group": "C2/c", "property": "Bader charges", "method": {"name": "r²SCAN, with Bader's analysis of the density", "program": "our DFT code", "known_error": "In our tests on over 100 crystals, our DFT code's and VASP's mean charges of an element differed by 0.01 e in the median, and by about 0.3 e at most, in perchlorates, where our DFT code's match a calculation with all the electrons."}, "notes": ["Sites are numbered by element in the order of the structure's list, and are given only where an element's atoms differ by 0.05 e or more.", "A Bader charge is not an oxidation state: in a salt it's usually smaller, and in an alloy it also counts how the atoms share the space.", "Our own script averages the atoms' charges, and gives any maximum of the density on a bond between two like atoms of a non-metal or metalloid to those atoms.", "Electrons between the atoms, as in an electride, count as an atom's unless the density has a maximum there.", "The values leave out spin–orbit coupling."], "values": {"mean_charges_e": {"Ca": 1.22, "Pd": -2.05, "Pt": -2.83}, "charges_of_unlike_sites_e": {"Ca1": 1.19, "Ca2": 1.25}, "mean_basin_volumes_Å3": {"Ca": 17.9, "Pd": 41.4, "Pt": 55.1}}, "structure": {"cell": {"a": 8.424, "b": 12.334, "c": 6.743, "beta": 106.42}, "sites": [["Ca", "8f", 0.0957, 0.1816, 0.0324], ["Ca", "8f", 0.1855, 0.4353, 0.4542], ["Pd", "4e", 0, 1.001, 0.25], ["Pt", "4e", 0, 0.6309, 0.25]], "relaxed_in": "r²SCAN", "starting_structure": "a calculated one from the Alexandria database"}, "ground_state": {"method": "r²SCAN", "program": "our DFT code", "energy_above_hull_meV_per_atom": 72, "magnetic_order": "none"}, "run_times": {"this_property": ["Our DFT code, r²SCAN single point with Bader charges (12 atoms, 270 k-points): 23 s on 16 vCPUs (Intel Xeon)."]}}